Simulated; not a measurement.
{"material": "Si/Si₀.₀₉₃₇₅Ge₀.₉₀₆₂₅ on Si(001)", "family": "junctions of silicon, germanium and tin", "design": {"substrate": "Si", "face": "001", "first": "Si", "second": "Si0.09375Ge0.90625"}, "junction": "Si/Si₀.₀₉₃₇₅Ge₀.₉₀₆₂₅ on Si(001)", "substrate": "Si", "face": "001", "method": "VASP. Each layer is strained to the substrate's lattice and relaxed in r²SCAN+rVV10. Its band edges are HSE06's, plus the shift that spin–orbit coupling gives the valence edge in r²SCAN. A superlattice of the two, relaxed in r²SCAN, lines them up. An alloy's conduction edge is the centre of its lowest unfolded valley. Its valence edge comes from the centre of its cell's three top levels, split again by the standard three-band formula, with its parents' calculated splitting under this strain and the cell's own strength of spin–orbit coupling.", "check_against_measurements": {"summary": "Against 19 measured junctions on (001), the barrier for holes missed by 0.10 eV on average, which passed narrowly. Most were measured by only one laboratory each, 17 have pure silicon as one side, and only three differ in tin, by up to 10%. The four barriers for electrons all join silicon to alloys with at most 35% germanium, so those in germanium-rich or tin alloys are unchecked, as are junctions of germanium with its tin alloys, the (110) face and the gaps.", "properties": {"barrier for holes": {"bar": "met", "least_change_taken_as_resolved": "0.2 eV"}, "barrier for electrons": {"bar": "missed, with only four measured junctions against the six needed, though those were 0.05 eV off on average", "least_change_taken_as_resolved": "0.2 eV"}}}, "limits": "The atoms are at rest and the interfaces abrupt. Each layer is taken as coherent and uniform, whether or not it could be grown so. This method's gaps are mostly too small, by up to about 0.3 eV in cubic III–V compounds, 0.5 in cubic II–VI ones and 0.9 in ZnO, so it can close a narrow gap that is really open. Against the centre of the top levels in cells of 256 atoms, in r²SCAN without spin–orbit coupling, an alloy's valence edge was mostly within 0.04 eV, but up to 0.12 too low in alloys of very unlike anions, whose highest, partly localised level lay up to 0.18 above it. The small cell also mixes the valleys, so the conduction edge can lie 0.3 eV above the cell's lowest level, and is then uncertain by about 0.1.", "definition": "A barrier is the step in energy that a carrier meets in passing from the first layer into the second, as the mean of the superlattice's two interfaces. For electrons it is the second layer's conduction edge less the first's, and for holes the first layer's valence edge less the second's.", "barriers_eV": {"HSE06": {"electrons": 0.343, "holes": -0.879}, "HSE06 with spin–orbit coupling": {"electrons": 0.343, "holes": -0.953}}, "alignment_as_calculated": "of type II, with electrons in the first layer and holes in the second, whose edges lie 0.17 eV apart (within the method's error of touching)", "first_layer": {"material": "Si", "cell": "four atoms", "unstrained_a_by_Vegards_law_A": 5.432, "mean_strain_in_plane_percent": 0.0, "strain_along_growth_axis_percent": 0.0, "mean_tensile_stress_in_plane_GPa": 0.0, "mean_bond_lengths_A": {"Si–Si": 2.352}, "band_gap_eV": {"HSE06": 1.138, "HSE06 with spin–orbit coupling": 1.123}, "HSE06_valleys_above_conduction_edge_eV": {"Δ": [-0.0, -0.0, 0.0], "X": [0.15, 0.15, 0.15], "L": [1.1, 1.1, 1.1, 1.1], "Γ": [2.18]}, "r2SCAN_splitting_of_top_two_valence_bands_eV": 0.0, "structure_before_relaxing": {"cell_A": [[3.841, 0.0, 0.0], [0.0, 3.841, 0.0], [0.0, 0.0, 5.432]], "symbols": ["Si", "Si", "Si", "Si"], "positions_A": [[0.0, 0.0, 0.679], [1.92, 0.0, 2.037], [1.92, 1.92, 3.395], [0.0, 1.92, 4.753]]}, "structure_after_relaxing": {"cell_A": [[3.841, 0.0, 0.0], [0.0, 3.841, 0.0], [0.0, 0.0, 5.432]], "symbols": ["Si", "Si", "Si", "Si"], "positions_A": [[0.0, 0.0, 0.679], [1.92, 0.0, 2.037], [1.92, 1.92, 3.395], [0.0, 1.92, 4.753]]}}, "second_layer": {"material": "Si0.09375Ge0.90625", "cell": "one special quasirandom structure of 32 atoms", "unstrained_a_by_Vegards_law_A": 5.63, "mean_strain_in_plane_percent": -3.52, "strain_along_growth_axis_percent": 2.54, "mean_tensile_stress_in_plane_GPa": -5.8, "mean_bond_lengths_A": {"Ge–Ge": 2.409, "Si–Ge": 2.373, "Si–Si": 2.336}, "band_gap_eV": {"HSE06": 0.603, "HSE06 with spin–orbit coupling": 0.513}, "HSE06_valleys_above_conduction_edge_eV": {"Δ": [0.0, 0.0, 0.57], "X": [0.18, 0.18, 0.7], "L": [0.22, 0.2, 0.21, 0.21], "Γ": [0.85]}, "splitting_of_top_two_valence_bands_from_its_parents_under_this_strain_eV": 0.146, "small_cells_own_highest_level_above_the_valence_edge_eV": 0.005, "structure_before_relaxing": {"cell_A": [[7.682, 0.0, 0.0], [0.0, 7.682, 0.0], [0.0, 0.0, 11.645]], "symbols": ["Si", "Si", "Ge", "Ge", "Ge", "Ge", "Ge", "Ge", "Ge", "Ge", "Ge", "Ge", "Ge", "Ge", "Ge", "Ge", "Ge", "Ge", "Si", "Ge", "Ge", "Ge", "Ge", "Ge", "Ge", "Ge", "Ge", "Ge", "Ge", "Ge", "Ge", "Ge"], "positions_A": [[0.0, 0.0, 0.728], [1.92, 0.0, 2.184], [1.92, 1.92, 3.639], [0.0, 1.92, 5.095], [0.0, 0.0, 6.551], [1.92, 0.0, 8.006], [1.92, 1.92, 9.462], [0.0, 1.92, 10.918], [0.0, 3.841, 0.728], [1.92, 3.841, 2.184], [1.92, 5.762, 3.639], [0.0, 5.762, 5.095], [0.0, 3.841, 6.551], [1.92, 3.841, 8.006], [1.92, 5.762, 9.462], [0.0, 5.762, 10.918], [3.841, 0.0, 0.728], [5.762, 0.0, 2.184], [5.762, 1.92, 3.639], [3.841, 1.92, 5.095], [3.841, 0.0, 6.551], [5.762, 0.0, 8.006], [5.762, 1.92, 9.462], [3.841, 1.92, 10.918], [3.841, 3.841, 0.728], [5.762, 3.841, 2.184], [5.762, 5.762, 3.639], [3.841, 5.762, 5.095], [3.841, 3.841, 6.551], [5.762, 3.841, 8.006], [5.762, 5.762, 9.462], [3.841, 5.762, 10.918]]}, "structure_after_relaxing": {"cell_A": [[7.682, 0.0, 0.0], [0.0, 7.682, 0.0], [0.0, 0.0, 11.546]], "symbols": ["Si", "Si", "Ge", "Ge", "Ge", "Ge", "Ge", "Ge", "Ge", "Ge", "Ge", "Ge", "Ge", "Ge", "Ge", "Ge", "Ge", "Ge", "Si", "Ge", "Ge", "Ge", "Ge", "Ge", "Ge", "Ge", "Ge", "Ge", "Ge", "Ge", "Ge", "Ge"], "positions_A": [[0.02, 0.003, 0.75], [1.896, 0.001, 2.141], [1.916, 1.89, 3.577], [-0.022, 1.917, 5.02], [-0.002, 0.005, 6.487], [1.92, 0.004, 7.934], [1.916, 1.917, 9.39], [0.003, 1.889, 10.855], [-0.005, 3.838, 0.727], [1.92, 3.842, 2.164], [1.916, 5.794, 3.578], [0.005, 5.765, 5.045], [0.001, 3.836, 6.481], [1.916, 3.837, 7.939], [1.916, 5.765, 9.388], [-0.001, 5.793, 10.859], [3.82, 0.003, 0.75], [5.788, 0.026, 2.166], [5.764, 1.914, 3.603], [3.862, 1.913, 5.016], [3.843, 0.005, 6.488], [5.762, 0.001, 7.936], [5.767, 1.913, 9.393], [3.839, 1.916, 10.831], [3.846, 3.838, 0.727], [5.762, 3.813, 2.189], [5.764, 5.765, 3.603], [3.835, 5.769, 5.04], [3.84, 3.836, 6.482], [5.766, 3.841, 7.942], [5.767, 5.769, 9.391], [3.843, 5.766, 10.835]]}}, "superlattice_before_relaxing": {"cell_A": [[7.682, 0.0, 0.0], [0.0, 7.682, 0.0], [0.0, 0.0, 33.614]], "symbols": ["Si", "Si", "Si", "Si", "Si", "Si", "Si", "Si", "Si", "Si", "Si", "Si", "Si", "Si", "Si", "Si", "Si", "Si", "Si", "Si", "Si", "Si", "Si", "Si", "Si", "Si", "Si", "Si", "Si", "Si", "Si", "Si", "Si", "Si", "Si", "Si", "Si", "Si", "Si", "Si", "Si", "Si", "Si", "Si", "Si", "Si", "Si", "Si", "Si", "Si", "Ge", "Ge", "Ge", "Ge", "Ge", "Ge", "Ge", "Ge", "Ge", "Ge", "Ge", "Ge", "Ge", "Ge", "Ge", "Ge", "Si", "Ge", "Ge", "Ge", "Ge", "Ge", "Ge", "Ge", "Ge", "Ge", "Ge", "Ge", "Ge", "Ge", "Si", "Si", "Ge", "Ge", "Ge", "Ge", "Ge", "Ge", "Ge", "Ge", "Si", "Ge", "Ge", "Ge", "Ge", "Ge"], "positions_A": [[0.0, 0.0, 0.679], [1.92, 0.0, 2.037], [1.92, 1.92, 3.395], [0.0, 1.92, 4.753], [0.0, 0.0, 6.111], [1.92, 0.0, 7.469], [1.92, 1.92, 8.827], [0.0, 1.92, 10.185], [0.0, 0.0, 11.543], [1.92, 0.0, 12.901], [1.92, 1.92, 14.259], [0.0, 1.92, 15.617], [0.0, 3.841, 0.679], [1.92, 3.841, 2.037], [1.92, 5.762, 3.395], [0.0, 5.762, 4.753], [0.0, 3.841, 6.111], [1.92, 3.841, 7.469], [1.92, 5.762, 8.827], [0.0, 5.762, 10.185], [0.0, 3.841, 11.543], [1.92, 3.841, 12.901], [1.92, 5.762, 14.259], [0.0, 5.762, 15.617], [3.841, 0.0, 0.679], [5.762, 0.0, 2.037], [5.762, 1.92, 3.395], [3.841, 1.92, 4.753], [3.841, 0.0, 6.111], [5.762, 0.0, 7.469], [5.762, 1.92, 8.827], [3.841, 1.92, 10.185], [3.841, 0.0, 11.543], [5.762, 0.0, 12.901], [5.762, 1.92, 14.259], [3.841, 1.92, 15.617], [3.841, 3.841, 0.679], [5.762, 3.841, 2.037], [5.762, 5.762, 3.395], [3.841, 5.762, 4.753], [3.841, 3.841, 6.111], [5.762, 3.841, 7.469], [5.762, 5.762, 8.827], [3.841, 5.762, 10.185], [3.841, 3.841, 11.543], [5.762, 3.841, 12.901], [5.762, 5.762, 14.259], [3.841, 5.762, 15.617], [0.02, 0.003, 17.046], [1.896, 0.001, 18.437], [1.916, 1.89, 19.873], [7.66, 1.917, 21.316], [7.68, 0.005, 22.783], [1.92, 0.004, 24.23], [1.916, 1.917, 25.686], [0.003, 1.889, 27.151], [7.677, 3.838, 17.023], [1.92, 3.842, 18.46], [1.916, 5.794, 19.874], [0.005, 5.765, 21.341], [0.001, 3.836, 22.777], [1.916, 3.837, 24.235], [1.916, 5.765, 25.684], [7.681, 5.793, 27.155], [3.82, 0.003, 17.046], [5.788, 0.026, 18.462], [5.764, 1.914, 19.899], [3.862, 1.913, 21.312], [3.843, 0.005, 22.784], [5.762, 0.001, 24.232], [5.767, 1.913, 25.689], [3.839, 1.916, 27.127], [3.846, 3.838, 17.023], [5.762, 3.813, 18.485], [5.764, 5.765, 19.899], [3.835, 5.769, 21.336], [3.84, 3.836, 22.778], [5.766, 3.841, 24.238], [5.767, 5.769, 25.687], [3.843, 5.766, 27.131], [0.02, 0.003, 28.592], [1.896, 0.001, 29.983], [1.916, 1.89, 31.419], [7.66, 1.917, 32.862], [7.677, 3.838, 28.569], [1.92, 3.842, 30.006], [1.916, 5.794, 31.42], [0.005, 5.765, 32.887], [3.82, 0.003, 28.592], [5.788, 0.026, 30.008], [5.764, 1.914, 31.444], [3.862, 1.913, 32.857], [3.846, 3.838, 28.569], [5.762, 3.813, 30.031], [5.764, 5.765, 31.445], [3.835, 5.769, 32.882]]}, "superlattice_after_relaxing": {"cell_A": [[7.682, 0.0, 0.0], [0.0, 7.682, 0.0], [0.0, 0.0, 33.614]], "symbols": ["Si", "Si", "Si", "Si", "Si", "Si", "Si", "Si", "Si", "Si", "Si", "Si", "Si", "Si", "Si", "Si", "Si", "Si", "Si", "Si", "Si", "Si", "Si", "Si", "Si", "Si", "Si", "Si", "Si", "Si", "Si", "Si", "Si", "Si", "Si", "Si", "Si", "Si", "Si", "Si", "Si", "Si", "Si", "Si", "Si", "Si", "Si", "Si", "Si", "Si", "Ge", "Ge", "Ge", "Ge", "Ge", "Ge", "Ge", "Ge", "Ge", "Ge", "Ge", "Ge", "Ge", "Ge", "Ge", "Ge", "Si", "Ge", "Ge", "Ge", "Ge", "Ge", "Ge", "Ge", "Ge", "Ge", "Ge", "Ge", "Ge", "Ge", "Si", "Si", "Ge", "Ge", "Ge", "Ge", "Ge", "Ge", "Ge", "Ge", "Si", "Ge", "Ge", "Ge", "Ge", "Ge"], "positions_A": [[-0.004, 0.006, 0.691], [1.92, 0.007, 2.035], [1.921, 1.922, 3.398], [-0.001, 1.922, 4.753], [-0.0, -0.001, 6.11], [1.92, -0.0, 7.47], [1.921, 1.921, 8.829], [-0.0, 1.922, 10.187], [0.001, -0.001, 11.542], [1.92, -0.002, 12.901], [1.916, 1.916, 14.26], [0.004, 1.891, 15.624], [0.002, 3.835, 0.681], [1.922, 3.834, 2.03], [1.921, 5.76, 3.387], [0.001, 5.76, 4.75], [0.0, 3.842, 6.111], [1.92, 3.841, 7.47], [1.921, 5.761, 8.829], [-0.0, 5.76, 10.186], [-0.001, 3.842, 11.548], [1.917, 3.843, 12.909], [1.916, 5.766, 14.27], [-0.002, 5.791, 15.633], [3.844, 0.006, 0.69], [5.761, 0.001, 2.042], [5.76, 1.923, 3.395], [3.841, 1.922, 4.754], [3.841, -0.001, 6.111], [5.761, -0.0, 7.47], [5.761, 1.921, 8.828], [3.841, 1.923, 10.189], [3.841, -0.001, 11.544], [5.763, -0.0, 12.898], [5.767, 1.91, 14.266], [3.838, 1.914, 15.603], [3.838, 3.835, 0.67], [5.759, 3.84, 2.027], [5.76, 5.759, 3.393], [3.839, 5.761, 4.751], [3.84, 3.842, 6.112], [5.761, 3.842, 7.47], [5.761, 5.761, 8.828], [3.841, 5.759, 10.188], [3.842, 3.842, 11.554], [5.765, 3.841, 12.915], [5.767, 5.772, 14.267], [3.844, 5.768, 15.612], [0.02, 0.005, 17.021], [1.895, 0.001, 18.417], [1.916, 1.888, 19.858], [7.66, 1.917, 21.304], [7.679, 0.005, 22.775], [1.92, 0.005, 24.226], [1.916, 1.917, 25.687], [0.004, 1.889, 27.156], [7.677, 3.837, 16.996], [1.921, 3.841, 18.441], [1.916, 5.795, 19.858], [0.005, 5.765, 21.329], [0.001, 3.835, 22.77], [1.916, 3.836, 24.232], [1.915, 5.765, 25.685], [7.682, 5.794, 27.16], [3.821, 0.004, 17.02], [5.789, 0.027, 18.442], [5.764, 1.914, 19.883], [3.862, 1.913, 21.3], [3.844, 0.005, 22.776], [5.762, 0.001, 24.229], [5.767, 1.913, 25.69], [3.839, 1.916, 27.131], [3.846, 3.837, 16.994], [5.761, 3.813, 18.466], [5.764, 5.766, 19.883], [3.835, 5.768, 21.325], [3.84, 3.835, 22.772], [5.766, 3.84, 24.236], [5.767, 5.77, 25.689], [3.842, 5.766, 27.136], [0.02, 0.004, 28.6], [1.895, 0.001, 29.994], [1.915, 1.888, 31.434], [7.66, 1.915, 32.887], [7.677, 3.838, 28.578], [1.92, 3.842, 30.02], [1.915, 5.795, 31.436], [0.004, 5.766, 32.913], [3.82, 0.003, 28.601], [5.789, 0.027, 30.019], [5.766, 1.913, 31.46], [3.862, 1.909, 32.877], [3.846, 3.838, 28.579], [5.762, 3.813, 30.045], [5.765, 5.767, 31.46], [3.835, 5.772, 32.903]]}, "run_times": ["r²SCAN+rVV10 relaxation of a strained layer in VASP, 2 runs (4 to 32 atoms): 43 to 1,621 s each on 16 vCPUs (AMD EPYC).", "r²SCAN and HSE06 levels of a strained layer in VASP, 2 runs (4 to 32 atoms): 32 to 3,326 s each on 16 vCPUs (AMD EPYC, Intel Xeon).", "r²SCAN levels of a strained layer, without and with spin–orbit coupling, in VASP, 2 runs (4 to 32 atoms): 29 to 1,224 s each on 16 vCPUs (AMD EPYC, Intel Xeon).", "r²SCAN relaxation of the superlattice in VASP (96 atoms): 439 s on 60 vCPUs (Intel Xeon)."]}